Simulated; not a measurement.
{"formula": "SrLaMnSbO6", "space_group": "Pc", "property": "Mössbauer parameters", "of": {"nucleus": "121Sb"}, "method": {"name": "r²SCAN", "program": "dft", "known_error": "In our tests its isomer shifts missed 16 measured ones by 0.5 mm/s on average, and its quadrupole couplings missed 83 measured ones of various elements, three of them Sb's, by 10% in the median."}, "notes": ["Those differ slightly, which adds to the error of any difference between the runs, and can by itself fail a check.", "The parameters are for atoms at rest. Velocities are for the γ ray of 37.13 keV. They are calculated without the U, on the structure and in the magnetic order that r²SCAN+U gave. The coupling is eQVzz, for the ground level's tabulated quadrupole moment Q of −543 mb (Stone, IAEA, INDC(NDS)-0833, 2021).", "The hyperfine field rests on the calculated magnetic order, leaves out its orbital and dipolar parts, and isn't given as a value. At Sb in Pd₂MnSb it was 15% too large (Phys. Rev. C 13, OSTI 7362589).", "The isomer shift is against InSb, from the density at the nucleus by a straight line that is fitted to the measured shifts of 16 sites. In our tests that line put InSb itself at +0.47 mm/s, and not at zero. How well it ranks similar crystals hasn't been tested.", "Spin–orbit coupling is left out, which can move the gradients at and beside Sb. In our tests it moved some heavy elements' by next to nothing, and Bi's in Bi₂Se₃ by over half.", "The gradients are those of the magnetic state, whose order, uneven filling of the orbitals or slight distortion can give a site a gradient or an asymmetry that the structure's symmetry forbids.", "Where the asymmetry is near 1, the signs and Vzz's axis say little.", "The remaining notes are on the crystal's structure and ground state.", "In our tests on oxides of divalent Mn or Ni, the gap in r²SCAN with a U was mostly too narrow, by up to 1.8 eV.", "r²SCAN+U can choose the wrong magnetic order, or give one to a crystal that really has none."], "values": {"sites": {"Sb": {"isomer_shift_mm_per_s": 7.6, "quadrupole_coupling_mm_per_s": -0.46, "Vzz_1e21_V_per_m2": 1.04, "asymmetry": 0.9, "Vzz_axis": "at 42° to its shortest bond (to O)", "contact_hyperfine_field_T": null}}}, "structure": {"cell": {"a": 5.692, "b": 5.775, "c": 9.881, "beta": 125.2}, "sites": [["Sr", "2a", 0, 0.2154, 0], ["La", "2a", 0.4805, 0.295, 0.4988], ["Mn", "2a", 0.2421, 0.2454, 0.7503], ["Sb", "2a", 0.743, 0.2477, 0.2506], ["O", "2a", 0.0711, 0.054, 0.296], ["O", "2a", 0.4305, 0.4549, 0.212], ["O", "2a", 0.5061, 0.035, 0.7034], ["O", "2a", 0.5781, 0.2781, 0.0113], ["O", "2a", 0.8904, 0.2282, 0.4892], ["O", "2a", 0.9936, 0.4789, 0.7959]], "relaxed_in": "r²SCAN+U (U = 1.7 eV on Mn)", "starting_structure": "a calculated one from the Materials Project"}, "ground_state": {"method": "r²SCAN+U", "program": "dft", "energy_above_hull_meV_per_atom": 0, "magnetic_order": "antiferromagnetic"}, "notes_on_the_results": {"notes": ["At Sb the calculation gives a contact hyperfine field of size 2.9 T.", "By Löwdin's projections, Sb's valence shell holds 0.97 s and 1.80 p electrons, of which the p orbital along the axis of Vzz holds 0.60 electrons, and the two across it 0.60 each on average. These counts move charge from anions to cations, so they compare only between sites with like neighbours, and to about 0.03 electron. In our tests an imbalance of under 0.2 electron followed the gradient poorly. In a few test crystals an s electron was worth about −19 mm/s of shift, and a p electron +1."]}, "run_times": {"this_property": ["r²SCAN single point, 2 runs (40 atoms, spin-polarised): 16 s (16 k-points) and 49 s (75 k-points) on 16 vCPUs (AMD EPYC).", "r²SCAN single point with electric field gradients (40 atoms, 75 k-points, spin-polarised): 56 s on 16 vCPUs (AMD EPYC).", "r²SCAN single point (40 atoms, 75 k-points, spin-polarised): 70 s on 16 vCPUs (AMD EPYC).", "Together these used 51 vCPU-minutes."]}}